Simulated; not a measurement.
{"formula": "K3Fe2H9", "space_group": "P6_3/mmc", "property": "electric field gradients and quadrupole couplings", "method": {"name": "r²SCAN", "program": "dft", "known_error": "In our tests on 74 crystals, none a known magnet or with a U, 83 quadrupole couplings lay typically 10% from the measured ones, but small ones can be far off, and in four salts with nearly degenerate d orbitals Fe's Mössbauer splittings were mostly 1.6 to 3 times too large."}, "notes": ["The gradients are for atoms at rest. Vzz is the tensor's principal value of largest size. A coupling is the size of eQVzz/h, for the isotope's tabulated quadrupole moment Q (Stone, IAEA, INDC(NDS)-0833, 2021). A site's number counts its element's sites in the structure's order.", "Our tests had no ²H.", "The remaining notes are on the crystal's structure and ground state.", "r²SCAN can choose the wrong magnetic order, or give one to a crystal that really has none.", "r²SCAN puts the magnetic metals Cr, Fe and Co too low in energy beside many of their compounds, so this crystal's energy above the hull may be too high."], "caution": "Some of these results are doubtful; see the notes after them.", "structure": {"cell": {"a": 5.653, "c": 13.577}, "sites": [["K", "2b", 0, 0, 0.25], ["K", "4f", "1/3", "2/3", 0.0816], ["Fe", "4f", "1/3", "2/3", 0.6717], ["H", "6h", 0.5312, 0.0624, 0.25], ["H", "12k", 0.2064, 0.4128, 0.6032]], "relaxed_in": "r²SCAN", "starting_structure": "a guess, made by putting other elements into another crystal's structure, and relaxing or resizing it with learned potentials"}, "values": {"sites": {"K1": {"Vzz_1e21_V_per_m2": 2.12, "asymmetry": 0.11, "Vzz_axis": "along c", "isotope": "39K", "quadrupole_coupling_size_MHz": 3.09, "highest_NQR_line_MHz": 1.55}, "K2": {"Vzz_1e21_V_per_m2": -0.199, "asymmetry": 0.34, "Vzz_axis": "at 33° to the line to its nearest atom, an H", "isotope": "39K", "quadrupole_coupling_size_MHz": 0.291, "highest_NQR_line_MHz": 0.148}, "Fe": {"Vzz_1e21_V_per_m2": 4.98, "asymmetry": 0.86}, "H1": {"Vzz_1e21_V_per_m2": -0.64, "asymmetry": 0.52, "isotope": "2H", "quadrupole_coupling_size_MHz": 0.044, "highest_NQR_line_MHz": 0.039}, "H2": {"Vzz_1e21_V_per_m2": 1.04, "asymmetry": 0.11, "isotope": "2H", "quadrupole_coupling_size_MHz": 0.072, "highest_NQR_line_MHz": 0.056}}}, "ground_state": {"method": "r²SCAN", "program": "dft", "energy_above_hull_meV_per_atom": 1, "magnetic_order": "antiferromagnetic", "kind_of_order_is_decided_in_this_method": false}, "notes_on_the_results": {"notes": ["The gradients are those of the magnetic state, whose order, uneven filling of the orbitals or slight distortion can give a site a gradient or an asymmetry that the structure's symmetry forbids. Where it makes a site's atoms differ, the largest is given. Vzz runs from +1.01 to +1.04 at H2. An NQR line leaves out the hyperfine field of that order, which would split it.", "Where the asymmetry is near 1, Vzz's sign and axis say little.", "The remaining notes are on the crystal's structure and ground state.", "The magnetic order is undecided, since the lowest states are too close to rank with confidence.", "In its magnetic order, a distortion shifts atoms by up to 0.06 Å, which is averaged out in the structure that is given.", "Without a U, the gap in r²SCAN of a compound with moments on an open d shell can be several times too narrow."]}, "run_times": {"this_property": ["r²SCAN single point with electric field gradients (56 atoms, 60 k-points, spin-polarised): 93 s on 16 vCPUs (Intel Xeon)."]}}